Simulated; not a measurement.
{"formula": "Hf2ZrS6", "space_group": "C2/m", "property": "lattice thermal conductivity", "of": {"temperature_K": 600}, "method": {"name": "the phonons' Boltzmann equation with three-phonon, four-phonon and isotope scattering, and wave-like tunnelling between branches, on forces from r²SCAN+rVV10", "program": "The DFT code, phono3py 4.13 and FourPhonon 1.3, with our own scripts for the force constants", "known_error": "In our tests near 300 K, some in PBEsol, crystals that were too anharmonic for this method or had imaginary modes came out at 0.3 to 4 times the measured value."}, "notes": ["Hf and Zr are ordered here on sites with like surroundings, over which a real sample may mix them at random. The conductivity is the ordered model's. Scattering by disorder is left out, so the disordered alloy's may be several times lower, above all where it mixes unlike masses.", "Wavevectors q are in the reciprocal axes of the conventional cell.", "The values leave out spin–orbit coupling.", "The remaining notes are on the crystal's structure and ground state.", "The gap in r²SCAN+rVV10 is typically 20 to 30% too narrow, by our tests."], "caution": "Some of these results are doubtful; see the notes after them.", "values": {"conductivity_W_per_m_K": null}, "structure": {"cell": {"a": 15.978, "b": 3.648, "c": 7.338, "beta": 103.73}, "sites": [["Hf", "4i", 0.3328, 0, 0.6663], ["Zr", "2a", 0, 0, 0], ["S", "4i", 0.1654, 0, 0.0913], ["S", "4i", 0.1691, 0, 0.5766], ["S", "4i", 0.4965, 0, 0.7533]], "relaxed_in": "r²SCAN+rVV10", "starting_structure": "a calculated one from the Alexandria database"}, "ground_state": {"method": "r²SCAN+rVV10", "program": "dft", "energy_above_hull_meV_per_atom": 8, "magnetic_order": "none"}, "notes_on_the_results": {"notes": ["The conductivity isn't settled, since at 600 K the calculated widths of its phonons are on average 8.2% of their frequencies, and we trust this perturbation theory only up to 8%. The fitted force constants give no imaginary phonon.", "The solution itself came to 4.04 W/(m K), as a mean over directions. That and the figures below may be far off, and count as no values. In our tests, crystals that were too anharmonic mostly came out at 0.4 to 0.9 times their measured conductivities, but CuI at 4 times. The force constants were fitted to the forces in 158 randomly displaced supercells, with Born charges found by perturbation theory with r²SCAN.", "By direction, the solution came to 3.00 W/(m K) along a, 5.39 along b and 2.52 along c, and its principal values are 0.81, 5.39 and 5.92. The lowest lies 35° from c. Across weak bonds the value is the least sure: in three layered crystals, other random supercells moved it by 11 to 24%, and the ratio of the best direction to the worst by up to 37%.", "The heat capacity is 1.75 MJ/(m³ K). In displacements as large as classical thermal motion's, the cubic forces are 25% of the harmonic ones. The strongest bonds set that figure, which says little of a loosely held atom. Over all the modes, most of which carry little heat, the phonons' widths are on average 8.2% of their frequencies. Four-phonon collisions make 16% of the scattering of those that carry the heat.", "Half of the heat is carried by phonons below 33 cm⁻¹, and nine tenths below 121, in a spectrum that reaches 345. Half is carried by free paths of over 53 nm, in modes that hold 0.56% of the heat capacity. Half is carried by phonons that are faster than 3.1 km/s, and half by those that live longer than 19 ps. These medians follow whichever modes still carry the heat, so more scattering can raise them. Those figures are of the mean over directions. In the worst one, half of the heat is carried by modes that hold 0.17% of the heat capacity, and the carriers' velocities have a median component that way of 1.7 km/s, and their lifetimes a median of 24 ps. In the best, those are 0.16%, 3.1 km/s and 26 ps.", "By frequency, in steps of 20 cm⁻¹ from zero, the shares of the heat are 20, 40, 11, 6, 6, 6, 5 and 1%, with 4% above 160. By branch, counted from the lowest at each wavevector, the first 6 carry 17, 28, 23, 4, 5 and 10%, and the other 21 together 12%.", "These are the 8 modes with the largest shares of the heat on this mesh of 918 wavevectors, each with its number of equivalent wavevectors, its frequency, speed and lifetime, and their joint share: branch 3 at q = (0, 0, 1/9), ×2, 21 cm⁻¹, 5.1 km/s, 120 ps, 5.8%; branch 2 at q = (1/3, 0, −1/9), ×2, 12 cm⁻¹, 3.9 km/s, 140 ps, 5.0%; branch 2 at q = (0, 0, 1/9), ×2, 13 cm⁻¹, 3.1 km/s, 160 ps, 2.8%; branch 3 at q = (1/3, 0, 0), ×2, 31 cm⁻¹, 5.1 km/s, 41 ps, 2.7%; branch 3 at q = (0, 1/17, 0), ×2, 29 cm⁻¹, 5.3 km/s, 45 ps, 2.4%; branch 3 at q = (1/3, 1/17, −1/9), ×4, 32 cm⁻¹, 4.9 km/s, 24 ps, 2.2%; branch 3 at q = (0, 1/17, 1/9), ×4, 35 cm⁻¹, 5.1 km/s, 24 ps, 2.1%; branch 2 at q = (0, 1/17, 1/9), ×4, 23 cm⁻¹, 3.1 km/s, 59 ps, 1.9%. The modes nearest Γ also stand for the longer waves that the mesh misses, so their shares, and those of the lowest frequencies, depend on the mesh. The four-phonon rates are sampled at random, so the lifetime and share of a mode that is scattered mostly that way can be far off.", "It would be 23% higher without four-phonon scattering, the same with one isotope of each element, and 2% lower by relaxation times, which treat every collision as resisting the flow. Tunnelling between modes gives 5% of it, or 0.21 W/(m K), which is left out of the shares of the heat above. Our own correction for the longest sound waves, which phono3py's mesh samples poorly, gives 14% of the conductivity. In grains of 100 nm, whose walls scatter every phonon, it is 2.47 W/(m K), or 61% as much. That includes 0.21 W/(m K) of tunnelling, which was calculated again with the walls' scattering added to the modes' widths. Of the heat in those grains, tunnelling aside, half is carried below 50 cm⁻¹ and nine tenths below 136, and the lowest three branches carry 51%. With tunnelling, the conductivity within such a grain is 1.63 W/(m K) along a, 3.74 along b and 1.44 along c. Tunnelling isn't calculated again for the mean values without four-phonon scattering and with one isotope of each element, but is held at 0.21 W/(m K).", "By the fitted force constants, the lowest optical mode at Γ is 55 cm⁻¹, with 83% of its kinetic energy on Hf and 17% on S; and the lowest mode of the waves that double the cell, at q = (1, 0, 1/2), is 16 cm⁻¹, moving the atoms mostly along b, with 58% of its kinetic energy on Hf, 28% on S and 14% on Zr. Under 40 cm⁻¹ the fit can be off by tens of cm⁻¹, and can hide a weak instability. A mode can be low because its atoms are heavy, so these shares needn't show which atom is held most loosely.", "At 600 K its phonons are strongly damped. Heat then also shifts their frequencies, which is left out, and can change the value by a third or more.", "A separate calculation of its harmonic spectrum, by frozen waves, found no imaginary mode at its own wavevectors.", "The remaining notes are on the crystal's structure and ground state.", "Another structure of this formula, one from our own calculations in space group P-31m, lies 7 meV per atom below the crystal."]}, "run_times": {"this_property": ["Drawing of randomly displaced supercells: 2 s on 4 vCPUs (AMD EPYC).", "r²SCAN+rVV10 single point, 134 runs: from 5 s (36 atoms, 2×2×2 k-mesh) to 26 s (45 atoms, 18 k-points) on 16 vCPUs (AMD EPYC), summing to 28 min.", "r²SCAN+rVV10 single point, 28 runs (27 atoms): from 15 s (2×2×2 k-mesh) to 24 s (10 k-points) on 4 vCPUs (AMD EPYC), summing to 8.7 min.", "r²SCAN DFPT permittivity and Born charges with their ground state (9 atoms, 120 k-points, further k-points of its own for the field's response): 34 s on 16 vCPUs (AMD EPYC).", "phono3py and FourPhonon, phonon Boltzmann transport with three-phonon scattering and randomly sampled four-phonon processes, after a fit of force constants to given forces (9 atoms, 918 three-phonon q-points): 6.5 min on 16 vCPUs (AMD EPYC).", "Together these used 9.9 vCPU-hours."]}}